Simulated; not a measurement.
{"formula": "Ni2MnGe", "space_group": "Fm-3m", "property": "a calculation that gave no result", "of": {"calculation": "a search for hops in a learned potential", "settings": {"ion": "Ni", "by": "interstitial"}}, "method": {"name": "a search for hops in a learned potential, for the crystal as relaxed in r²SCAN", "program": "UPET 0.3.1, and the DFT code"}, "notes": ["The remaining notes are on the crystal's structure and ground state.", "r²SCAN can give a metal moments that are too large, or that the real one lacks, and can choose the wrong order."], "structure": {"cell": {"a": 5.767}, "sites": [["Ni", "8c", 0.25, 0.25, 0.25], ["Mn", "4a", 0, 0, 0], ["Ge", "4b", 0.5, 0.5, 0.5]], "relaxed_in": "r²SCAN", "starting_structure": "a calculated one from the Materials Project"}, "ground_state": {"method": "r²SCAN", "program": "dft", "energy_above_hull_meV_per_atom": 24, "magnetic_order": "ferromagnetic"}, "notes_on_the_results": {"notes": ["No barrier is given for interstitial Ni, since the search in the learned potential failed to reach the saddle of a hop that may decide the barrier. So DFT had no sound path to calculate. The search ran in the learned potential PET-OMat, in a supercell of 64 atoms that repeats every 10.0 Å, with the crystal's lattice held. The interstitial and its saddles were then relaxed again in a cell of 256 atoms (16.3 Å), whose energies are given. In PET-OMat the perfect supercell is slightly unstable: relaxed from small random shifts, its atoms end up to 0.24 Å from their sites, and its energy falls by 1.2 meV per atom, or 0.08 eV in all. The hops are those of the distorted supercell, with one of each kind standing for the rest. The interstitial can rest in several forms. Form A is at (0.00, 0.18, 0.50), with 1 Ge at 2.08 Å, 3 Mn at 2.26 to 2.52 Å and 4 Ni at 2.26 Å (1 atom of Ge has moved 1.1 Å). Form B, which is 0.10 eV higher, is a pair of Ni atoms 1.98 Å apart that share one Ni site. Energies are counted from the interstitial's lowest form. The interstitial's lowest hops are one from form A to form B, in which 2 atoms move together, by 1.50 and 0.95 Å, with its saddle at 0.21 eV (0.62 in the smaller cell); one from form B to form B, in which the interstitial only turns in place, 2 atoms moving by 1.17 and 1.05 Å, at 0.22 eV (0.64 in the smaller cell). Of 7 candidate hops, 2 were followed to a saddle. The search dropped 1 of the 7 beforehand, for lying over about 5 eV halfway or for sliding to another resting place. As the potential relaxes them, without DFT, the hops that it followed to a saddle cross the crystal in all three directions at 0.21 eV, which fails a check and may be far off. That figure doesn't count as a value. Halfway along, and roughly relaxed by the potential in the smaller cell, one hop whose saddle wasn't reached lies at 0.49 eV. The search broke down there, so that is no result. Every barrier, place, length and energy here, but the perfect crystal's, comes from structures that the learned potential relaxed and DFT didn't. Fixed settings of the search for hops, unless a run says otherwise: BFGS relaxes the defect's forms to 0.015 eV/Å or for 150 steps, whichever comes first. Each hop is first relaxed halfway along, in up to 5 of the roomiest ways past the atoms in between. Only hops that may bear on a barrier, and a few more, get a band, by one of those ways. Another way gets one only if its middle lies below that band's top, so a lower way can be missed. A band starts with 5 to 9 images between its ends, and has springs of 1 eV/Å² and the improved tangent. FIRE moves it to 0.3 eV/Å or for 25 steps, and then, with its top image climbing and looser limits for the others, to 0.04 eV/Å or for 80 steps. A band that passes a resting place is split there. A top image that hasn't settled is then moved on its own, by BFGS. A hop is given up if its ends relax to other places, if over 0.12 eV/Å is left on its top image, or if an atom jumps over 2.2 Å between images. In a larger cell BFGS relaxes each form and saddle to 0.01 eV/Å or for 110 steps, with a saddle kept from moving along its unstable mode, or along its band if none is found. It counts as lost there if its fastest atom's distance to one of its 4 nearest neighbours changes by over 0.3 Å. Any band still running 120 minutes into the search is stopped, and so is any relaxation at 180 minutes. Fixed settings of the denser bands in PET-OMat: up to 12 hops that still have no saddle, and may decide the easiest path or the barrier that was asked for, get such bands from two starts, and keep the lower. Those have 7 to 35 images between their ends, whatever number the run has set, and springs of 5 eV/Å². FIRE moves them whole for up to 250 steps, and only then do their top images climb, by BFGS. They are given up 220 minutes into the search, and in this potential the search's other two limits on time are 180 minutes longer than usual. Within one search, any second potential only recalculates the energies, with no atom moved, and its figures aren't given here."]}, "run_times": {"this_calculation": ["The learned potential PET-OMat, relaxations and nudged elastic bands for an interstitial's hops, then single points of the smaller cell in MACE-MPA-0 (65 atoms, at least 2 paths, minima and saddles relaxed again with 257 atoms): 12 min on 16 vCPUs (AMD EPYC)."]}}